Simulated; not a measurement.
{"formula": "C10H8HgI2N2S2", "space_group": "C2/c", "property": "electric field gradients and quadrupole couplings", "method": {"name": "r²SCAN+rVV10", "program": "dft", "known_error": "These runs use's own PAW data, which differ from the ground state's."}, "notes": ["The gradients are for atoms at rest. Vzz is the tensor's principal value of largest size. A coupling is the size of eQVzz/h, for the isotope's tabulated quadrupole moment Q (Stone, IAEA, INDC(NDS)-0833, 2021). A site's number counts its element's sites in the structure's order.", "Spin–orbit coupling is left out, which can move the gradients at and beside Hg and I. In our tests it moved some heavy elements' by next to nothing, and Bi's in Bi₂Se₃ by over half.", "We haven't compared a gradient at Hg with measurement, so the known error doesn't cover it.", "Our tests had no ²H, and no ¹⁴N in a molecule. Where water or a CH₃, NH₃ or NH₄ group turns, a measured coupling is an average, and can be far smaller.", "The remaining notes are on the crystal's structure and ground state.", "The gap in r²SCAN+rVV10 is typically 20 to 30% too narrow, by our tests.", "With spin–orbit coupling a gap in r²SCAN+rVV10 is usually too narrow, so it needn't be nearer the real one than the gap without."], "values": {"sites": {"N": {"Vzz_1e21_V_per_m2": -6.78, "asymmetry": 0.19, "isotope": "14N", "quadrupole_coupling_size_MHz": 3.35, "highest_NQR_line_MHz": 2.67}, "H1": {"Vzz_1e21_V_per_m2": 2.71, "asymmetry": 0.07, "isotope": "2H", "quadrupole_coupling_size_MHz": 0.187, "highest_NQR_line_MHz": 0.144}, "H2": {"Vzz_1e21_V_per_m2": 2.61, "asymmetry": 0.08, "isotope": "2H", "quadrupole_coupling_size_MHz": 0.18, "highest_NQR_line_MHz": 0.139}, "H3": {"Vzz_1e21_V_per_m2": 2.62, "asymmetry": 0.08, "isotope": "2H", "quadrupole_coupling_size_MHz": 0.181, "highest_NQR_line_MHz": 0.139}, "H4": {"Vzz_1e21_V_per_m2": 2.7, "asymmetry": 0.08, "isotope": "2H", "quadrupole_coupling_size_MHz": 0.186, "highest_NQR_line_MHz": 0.143}, "Hg": {"Vzz_1e21_V_per_m2": -26.9, "asymmetry": 0.11, "Vzz_axis": "along a", "isotope": "201Hg", "quadrupole_coupling_size_MHz": 252, "highest_NQR_line_MHz": 126}, "C1": {"Vzz_1e21_V_per_m2": 2.8, "asymmetry": 0.25}, "C2": {"Vzz_1e21_V_per_m2": -3.14, "asymmetry": 0.71}, "C3": {"Vzz_1e21_V_per_m2": 3.48, "asymmetry": 0.61}, "C4": {"Vzz_1e21_V_per_m2": 3.29, "asymmetry": 0.63}, "C5": {"Vzz_1e21_V_per_m2": 2.62, "asymmetry": 0.23}, "S": {"Vzz_1e21_V_per_m2": -25.2, "asymmetry": 0.79, "isotope": "33S", "quadrupole_coupling_size_MHz": 42.2, "highest_NQR_line_MHz": 23.2}, "I": {"Vzz_1e21_V_per_m2": 61.5, "asymmetry": 0.03, "isotope": "127I", "quadrupole_coupling_size_MHz": 1024, "highest_NQR_line_MHz": 307}}}, "structure": {"cell": {"a": 14.015, "b": 10.033, "c": 10.945, "beta": 94.83}, "sites": [["N", "8f", 0.0247, 0.1817, 0.4146], ["H", "8f", 0.0978, 0.3113, 0.8633], ["H", "8f", 0.1082, 0.1406, 0.0266], ["H", "8f", 0.1595, 0.2357, 0.3691], ["H", "8f", 0.1814, 0.4144, 0.5256], ["Hg", "4e", 0, 0.0165, 0.25], ["C", "8f", 0.0392, 0.2991, 0.9207], ["C", "8f", 0.0427, 0.3776, 0.5942], ["C", "8f", 0.045, 0.2032, 0.0119], ["C", "8f", 0.1038, 0.2566, 0.4298], ["C", "8f", 0.116, 0.356, 0.5174], ["S", "8f", 0.0608, 0.5044, 0.706], ["I", "8f", 0.1844, 0.048, 0.733]], "relaxed_in": "r²SCAN+rVV10", "starting_structure": "a measured one from the Crystallography Open Database"}, "ground_state": {"method": "r²SCAN+rVV10", "program": "dft", "energy_above_hull_meV_per_atom": 251, "magnetic_order": "none"}, "run_times": {"this_property": ["r²SCAN+rVV10 single point with electric field gradients (50 atoms, 60 k-points): 88 s on 4 vCPUs (Intel Xeon)."]}}